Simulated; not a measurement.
{"formula": "C4H14CdCl2N2O5S", "space_group": "P2_1", "property": "band gap", "method": {"name": "HSE06, without phonons or spin–orbit coupling, but for the values that name the coupling", "program": "dft"}, "values": {"band_gap_eV": 5.93, "gap_type": "direct", "valence_top_at": "Γ", "conduction_bottom_at": "Γ", "least_direct_gap_eV": 5.93, "band_gap_with_spin_orbit_eV": 5.93}, "structure": {"cell": {"a": 9.156, "b": 7.364, "c": 9.291, "beta": 115.18}, "sites": [["N", "2a", 0.0345, 0, 0.1652], ["N", "2a", 0.2645, 0.1473, 0.461], ["H", "2a", 0.0776, 0.5065, 0.931], ["H", "2a", 0.062, 0.6108, 0.6862], ["H", "2a", 0.0636, 0.371, 0.6947], ["H", "2a", 0.0865, 0.8771, 0.1562], ["H", "2a", 0.0669, 0.2808, 0.1597], ["H", "2a", 0.1475, 0.9821, 0.5645], ["H", "2a", 0.1362, 0.5478, 0.3531], ["H", "2a", 0.219, 0.551, 0.5381], ["H", "2a", 0.1616, 0.1502, 0.0622], ["H", "2a", 0.2076, 0.2676, 0.4688], ["H", "2a", 0.2385, 0.8658, 0.4561], ["H", "2a", 0.3764, 0.1402, 0.5589], ["H", "2a", 0.3678, 0.0401, 0.3168], ["H", "2a", 0.3621, 0.2801, 0.3214], ["Cd", "2a", 0.5014, 0.905, 0.0077], ["C", "2a", 0.0082, 0.9915, 0.3128], ["C", "2a", 0.137, 0.1582, 0.1668], ["C", "2a", 0.1673, 0.9844, 0.4573], ["C", "2a", 0.2942, 0.1568, 0.3156], ["O", "2a", 0.1348, 0.4903, 0.4479], ["O", "2a", 0.1387, 0.6482, 0.1802], ["O", "2a", 0.2952, 0.4915, 0.0678], ["O", "2a", 0.3294, 0.8173, 0.1191], ["O", "2a", 0.4237, 0.6024, 0.3408], ["S", "2a", 0.3015, 0.6405, 0.1795], ["Cl", "2a", 0.2974, 0.1499, 0.8364], ["Cl", "2a", 0.3822, 0.6636, 0.7777]], "relaxed_in": "r²SCAN+rVV10", "starting_structure": "a measured one from the Crystallography Open Database"}, "ground_state": {"method": "r²SCAN+rVV10", "program": "dft", "energy_above_hull_meV_per_atom": 116, "band_gap_eV": 5.03, "magnetic_order": "none"}, "notes_on_the_results": {"notes": ["Spin–orbit coupling doesn't change the gap in r²SCAN on this structure, and so is taken not to change HSE06's."], "on_the_method": {"known_error": "In our tests on crystals other than halides to which it gave 4 to 6 eV, HSE06 missed 14 measured band gaps by 0.4 eV on average, nearly always too narrow, and 28 edges of absorption by as much, either way."}}, "run_times": {"this_property": ["HSE06 single point with band energies (58 atoms, 12 k-points, bands at 4 k-points): 50 s on 32 vCPUs (AMD EPYC).", "r²SCAN single point, 2 runs (58 atoms): 14 s (3×3×3 k-mesh) and 30 s (72 k-points) on 16 vCPUs (AMD EPYC).", "r²SCAN single point with band energies, 2 runs (58 atoms, 3×3×3 k-mesh): 19 s (bands at 6 k-points) and 49 s (bands at 68 k-points) on 16 vCPUs (AMD EPYC).", "r²SCAN+SOC single point with band energies (58 atoms, 3×3×3 k-mesh, with a search for the band edges over many further k-points): 3.7 min on 16 vCPUs (AMD EPYC).", "Together these used 1.9 vCPU-hours.", "Of these, the runs added for a study of the band edges with spin–orbit coupling (methods run: r²SCAN, r²SCAN+SOC) used 89 vCPU-minutes.", "A calculation may also rest on runs that weren't added for it."]}}